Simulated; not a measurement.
{"property": "adsorption energy beyond DFT", "adsorbate": "H2O", "adsorbate_name": "water", "adsorbate_formula": "H2O", "surface": "bare Al(111)", "series": ["Adsorption of the hydrides of C, N, O and F on bare Al(111), changing the element", "Adsorption of water and the alcohols, ROH, on bare Al(111), changing the group R", "Adsorption of OHx on bare Al(111), changing the number of H", "Adsorption of oxidants on bare Al(111), changing the oxidant", "Adsorption of H2O on the close-packed faces of bare metals, changing the metal"], "definition": "The energy of the slab with one adsorbate, less those of the relaxed clean slab and the free adsorbate, so that a negative one means binding. It has no zero-point, thermal or spin–orbit term.", "slab": "The slab was cut from the bulk crystal, with 4 atomic layers. The lowest 2 are held at the bulk's places. Its cell has 64 Al, and one adsorbate on one side, which is 0.91 per nm².", "structures": "A value beyond DFT is from single points on r²SCAN+rVV10's lattice and structures, and not at its own minimum. The structure with the adsorbate is the lowest found in which it stays whole, from poses that learned potentials proposed. Its O is bonded to 1 Al of the surface.", "methods": {"RPA": "Exact exchange and the RPA's correlation on PBEsol's orbitals, with PAW, cutoffs of 570 eV for the orbitals and 200 eV for the response, and the DFT code's own corrections for that cutoff and for the mesh. It takes the whole slab, without spin, in a cell 22 Å high, with a shifted 2×2 mesh, and the free adsorbate in a box. The slab has Fermi–Dirac smearing of 0.1 eV.", "the functionals": "Plane-wave PAW DFT, with a dipole correction and Gaussian smearing of 0.2 eV, extrapolated to none. r²SCAN+rVV10 relaxed the slabs at a cutoff of 570 eV with a shifted 2×2 mesh, and their energies are single points with a Γ-centred 3×3 mesh. rev-vdW-DF2, vdW-DF2 and RPBE each relaxed the lowest structure and its references again, with no search of its own (so a looser form may be lower in it) and with the slab scaled to its own lattice, at 510 eV (570 for vdW-DF2). The free adsorbate is in a box, at Γ with 0.01 eV of smearing. The DFT code's cutoffs are the middle of a smooth edge, and its single points have its search for lower electronic states. The slab's runs have no spin."}, "known_errors": {"beyond DFT": "This sort of face and adsorbate is unchecked against measurements. Against 16 measured energies of NH₃ and small organic molecules on Cu, Ag, Au and Pt, RPA erred by 0.12 eV (18%) on average, and missed our marks for changes between like cases; r²SCAN+rVV10 erred by 0.22 eV (31%) in the same cases. In tests of convergence alone, a finer mesh or a higher response cutoff moved the RPA by 0.01 eV (1%) on average.", "the functionals": "Against 16 measured energies of NH₃ and small organic molecules on Cu, Ag, Au and Pt, r²SCAN+rVV10 failed our check. It missed them by 0.22 eV on average (31% of their mean), always binding too strongly, and changes between like cases by 0.22 eV (42%). The other methods' errors in the energies were 11% in rev-vdW-DF2, 34% in vdW-DF2 and 55% in RPBE (4 cases). Against the RPA on its own structures, on Cu, Ru, Mo and TiN, r²SCAN+rVV10 bound molecules more strongly by 0.42 eV on average (44%, in 38 cases), and atoms and radicals by 0.45 eV (12%, in 17). rev-vdW-DF2 did so by 21% and 13%. In 70 random cases, two searches that were at least as thorough as this one differed by over 0.05 eV in five (by up to 1.2 eV, or about 50%), and in a sixth only one of them found a minimum with the molecule whole. So a lower structure is missed in a few per cent or more. In 25 cases, 1.3 to 2 times the area moved the energy by 0.02 eV on average (1%), and 0.19 at most. On ten metallic faces two more held layers moved CO's and O's energies by 0.06 eV on average (2%), and by 0.13 at most."}, "adsorption_energy_eV": {"RPA": -0.23, "r²SCAN+rVV10": -0.42, "rev-vdW-DF2": -0.37, "vdW-DF2": -0.22, "RPBE": -0.1}, "agreement": "All the methods agree on the sign.", "structure": {"about": "In Å, from the slab's nearest atom, with z along the outward normal.", "cell_ang": [[11.281, 0.0, 0.0], [-5.641, 9.77, 0.0], [0.0, 0.0, 24.0]], "adsorbate": ["O 0.03 -0.01 2.09", "H 0.80 0.49 2.39", "H 0.15 -0.92 2.39"], "nearest_atoms_of_the_slab": ["Al 0.00 0.00 0.00", "Al 1.43 -2.46 -0.19", "Al 1.43 2.44 -0.20", "Al 2.84 -0.01 -0.19", "Al -1.40 -2.45 -0.20", "Al -1.40 2.45 -0.21", "Al -2.82 -0.01 -0.21", "Al 4.25 2.44 -0.17", "Al 0.02 -4.90 -0.17", "Al 1.42 0.79 -2.50"]}, "run_times": ["the RPA on PBEsol's orbitals, in the DFT code, 2 runs (64 to 67 atoms): 109 to 136 s each on one H200.", "the RPA on PBEsol's orbitals, for the free adsorbate, in the DFT code (3 atoms): 14 s on one H200."]}